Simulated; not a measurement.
{"formula": "Ba2MgAu4Ga3", "space_group": "P-4m2", "property": "orbital make-up of the electronic states", "method": {"name": "r²SCAN, with Löwdin's projections of the states", "program": "our DFT code", "known_error": "In our tests on 61 crystals, our DFT code and VASP agreed within 0.05 eV on a centre and 1 point on a share nine times in ten, but another choice of orbitals often changes a share by 10 to 60% of itself, and typically moves a centre by 0.1 eV, or by 0.3 for an early metal's d and 0.7 for a metal's p."}, "notes": ["Our DFT code projects the states on free atoms' orbitals, made orthogonal by Löwdin's method, and our own script averages over energy, so counts and shares are approximate.", "A shell's centre is the mean energy of the middle 80% of its filled states, over all its element's atoms, and its marks are the means around their 10% and 90% points. Its count includes its share of the bonds, so a formally empty shell has one too.", "Energies are from the Fermi level, and states are counted down to −12 eV, or −17 for Ba 5p, Ga 4s and Ga 4p. A shell may have gaps between its marks, so its centre is a mean and needn't be a level. Weight in a distant band can pull a mark far out, and the centre too.", "Densities of states are of both spins, and are converged to about 5%, except beside narrow peaks and in dips. Those at the Fermi level are averaged over about 0.1 eV, so beside a steep edge they take in its tail.", "The rest of the states lies in shells that aren't named, such as most elements' outer s, or in no orbital, as between the atoms. Most metals' empty p shells aren't projected on, so their neighbours' counts and shares take in part of that weight.", "The empty d shell of Ba is projected on for the shares, and not for the counts.", "The d shell of Ba is wide enough to take in part of the neighbours' states, so its weight at the Fermi level can be too high.", "These states are calculated without spin–orbit coupling, which would split Au 5d and Ba 5p."], "structure": {"cell": {"a": 4.702, "c": 10.545}, "sites": [["Ba", "2g", 0, 0.5, 0.2565], ["Mg", "1a", 0, 0, 0], ["Au", "1c", 0.5, 0.5, 0.5], ["Au", "1d", 0, 0, 0.5], ["Au", "2g", 0, 0.5, 0.8699], ["Ga", "1b", 0.5, 0.5, 0], ["Ga", "2g", 0, 0.5, 0.6182]], "relaxed_in": "r²SCAN", "starting_structure": "a calculated one from the Alexandria database"}, "values": {"filled_shells": {"Ba 5p": {"electrons_per_atom": 6.0, "centre_eV": -13.66, "lower_mark_eV": -13.8, "upper_mark_eV": -13.0}, "Au 5d": {"electrons_per_atom": 9.7, "centre_eV": -4.88, "lower_mark_eV": -5.7, "upper_mark_eV": -4.0}, "Ga 4s": {"electrons_per_atom": 1.6, "centre_eV": -6.11, "lower_mark_eV": -8.3, "upper_mark_eV": -1.6}, "Ga 4p": {"electrons_per_atom": 2.6, "centre_eV": -2.72, "lower_mark_eV": -6.5, "upper_mark_eV": -0.2}}, "states_at_the_fermi_level_per_eV_per_atom": 0.68, "mean_states_per_eV_per_atom_in_ranges_from_the_fermi_level": {"−1.5 to 0 eV": 0.42, "−0.3 to 0 eV": 0.58, "0 to 0.3 eV": 0.5, "0 to 1.5 eV": 0.44}, "shares_at_the_fermi_level_percent": {"Ga 4p": 47, "Ba 5d": 28, "Au 5d": 7, "Ga 4s": 3, "the rest": 15}, "states_at_the_fermi_level_per_eV_per_atom_of_its_element": {"Ba 5d": 0.93, "Au 5d": 0.12, "Ga 4s": 0.071, "Ga 4p": 1.07}}, "ground_state": {"method": "r²SCAN", "program": "our DFT code", "energy_above_hull_meV_per_atom": 34, "magnetic_order": "none"}, "notes_on_the_results": {"notes": ["Within 1.5 eV of the Fermi level the density of states, per eV and atom and averaged over about 0.1 eV, is highest (0.70) at −0.05 eV. It stays above half of that from −1.23 to +1.28 eV. Within 1.5 eV of the Fermi level it is lowest (0.27) at the lower end of that range."]}, "run_times": {"this_property": ["Our DFT code, r²SCAN single point with density of states, 2 runs (10 atoms, 256 k-points, 1,372-point k-mesh for the density of states): 36 to 37 s each on 16 vCPUs (AMD EPYC).", "Of these, the runs added for the analysis of the shells (methods run: r²SCAN) used 9.6 vCPU-minutes.", "Of these, the runs added for the analysis of the Fermi level (methods run: r²SCAN) used 9.9 vCPU-minutes.", "A calculation may also rest on runs that weren't added for it."]}}